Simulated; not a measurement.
{"reaction": "WF5I → WF5 + I", "what": "Loss of I from pentafluoroiodotungsten as a radical, in the gas", "about": "Each species is calculated as one uncharged molecule in vacuum, in its lowest form found, whatever its form in a real solid, liquid or vapour. Molecules are chosen to fill series, and some have never been made.", "series": ["Loss of X from WF5X as a radical, in the gas", "Loss of I from WIZ5 as a radical, in the gas"], "method": {"program": "The DFT code, in Gaussian basis sets, with all electrons and scalar relativity (X2C).", "structures": "Shapes, conformers and spins were searched with the learned potential OrbMol-v2. The lowest few of each spin were then relaxed in PBE0-D3(BJ), which also gave the harmonic vibrations. That used x2c-TZVPPall on C and H, and the energies' basis on other atoms.", "energies": "Single points on those structures, each with a search for lower electronic states, in x2c-TZVPPall (quadruple zeta from K on) with added diffuse functions, and with no counterpoise correction. Open shells are unrestricted, and so is a singlet where that lowers it. Each species has the spin that is lowest in ωB97M-V, which is the main method. ωB97M(2) is a double hybrid. Its second-order term can fail badly for a partly filled d shell, above all in the first row.", "CCSD(T)": "On restricted Hartree–Fock orbitals, in x2c-TZVPPall, plus MP2's change on going to x2c-QZVPPall with added diffuse functions. Hf to Hg instead have cc-pwCVTZ-PP and cc-pwCVQZ-PP, with core potentials. The valence is correlated, with any shells just under it, and the rest is frozen. It isn't extrapolated to a complete basis.", "thermal_terms": "An ideal gas at 1 bar, of rigid rotors with PBE0-D3(BJ)'s unscaled harmonic vibrations. The entropy of modes under about 100 cm⁻¹ is damped by Grimme's formula. Only one conformer counts, so entropies and free energies of floppy molecules are rough. All the methods share these terms, and the spin–orbit shift.", "charges_and_bond_orders": "Intrinsic charges and spin populations come from the DFT code's own form of intrinsic atomic orbitals, and bond orders are Wiberg–Mayer indices in similar orbitals.", "spin_orbit_coupling": "Its shift is that of self-consistent two-component PBE0, in a triple-zeta basis with spin–orbit core potentials on heavy atoms. A light degenerate radical has its first-order lowering instead, and a free F, Cl or Br atom has its hydride's shift plus that lowering (an atom's from the DFT code's built-in PBE atom)."}, "check_against_measurements": "On 30 measured transition metals' bond enthalpies (nearly all to F, Cl or methyl, and none of them to Zr or Hf), ωB97M-V is off by a mean of 18 kJ/mol (4.8%), and passes the marks that were set beforehand. Its changes between like molecules are 23% off, and 47 of the 49 clear ones have the right sign. The other methods' mean errors are PBE0-D3(BJ) 3.7%, r²SCAN-D4 6.2%, ωB97M(2) 5.3%, CCSD(T) 3.8% on 25. CCSD(T)'s leaves out 1 case with a free Cu atom or opposed spins, withheld by a rule made after this check showed that such values can be far off.", "check_of_the_search": "Of 139 random reactions that were searched again, with 2.5 times the effort and other random starts, 0 of 263 species and 2 of 32 saddles came out over 4 kJ/mol lower. The largest fall in a barrier was 41 kJ/mol (13%). The reaction enthalpies moved by a mean of 0.1 kJ/mol (0.04%). That leaves out 1 whose repeat hadn't ended.", "doubts": ["Some of these results are doubtful; see the notes after them."], "products_less_reactants": {"enthalpy_at_298_K_kJ_per_mol": {"ωB97M-V": 137.2, "PBE0-D3(BJ)": 171.9, "r²SCAN-D4": 205.2, "ωB97M(2)": 172.7, "CCSD(T)": 166.6}, "agreement": "The 5 values agree on its sign. They span 68 kJ/mol, or 50% of ωB97M-V's.", "its_parts_kJ_per_mol": {"ωB97M-V electronic energy": 176.2, "spin–orbit shift": -36.8, "PBE0-D3(BJ) zero-point energy": -5.0, "heating to 298 K": 2.7}, "PBE0-D3(BJ)_entropy_at_298_K_J_per_mol_K": 156, "ωB97M-V_Gibbs_energy_at_1_bar_kJ_per_mol": {"298 K": 91, "500 K": 59, "700 K": 29}, "D3(BJ)_dispersion's_part_of_PBE0's_value_kJ_per_mol": 8.8}, "the_broken_bond_in_PBE0-D3(BJ)": {"ligand": "I", "distances_Å": {"W–I": 2.632}, "bond_order": 1.11, "relaxed_force_constant_N_per_m": 191, "ligand's_intrinsic_charge_e": -0.14, "ligand's_Bader_charge_e": -0.28, "electronic_energy_to_part_the_unrelaxed_fragments_kJ_per_mol": 312, "their_relaxation_afterwards_kJ_per_mol": {"the rest": -102, "the ligand": 0}}, "ceilings_on_the_rate": {"method": "A rough ceiling, as no path was searched: the equilibrium constant, times the rate at which the two products would rejoin if every collision of hard spheres 5 Å across did so, and at most kT/h. A barrier to rejoining, a change of spin or the need to line up makes the real rate lower, perhaps by powers of ten. It's the forward rate alone, in the high-pressure limit, so a small molecule at a reactor's pressure can be far slower, and a surface far faster. The rates aren't checked against measurements, and an error of 10 kJ/mol changes one 8-fold at 300 °C. The methods share their entropies, whose error can be tenfold too, and isn't in the spread.", "200 °C": {"log10_of_the_rate_per_s": {"ωB97M-V": 2.6, "PBE0-D3(BJ)": -1.2, "r²SCAN-D4": -4.9, "ωB97M(2)": -1.3, "CCSD(T)": -0.7}, "spread_across_methods_in_powers_of_ten": 7.5, "in_ωB97M-V": {"set_by": "the products' parting", "ΔH_kJ_per_mol": 137, "log10_of_the_prefactor_of_exp(−ΔH/RT)_per_s": 17.7}}, "300 °C": {"log10_of_the_rate_per_s": {"ωB97M-V": 5.2, "PBE0-D3(BJ)": 2.0, "r²SCAN-D4": -1.0, "ωB97M(2)": 1.9, "CCSD(T)": 2.5}, "spread_across_methods_in_powers_of_ten": 6.2, "in_ωB97M-V": {"set_by": "the products' parting", "ΔH_kJ_per_mol": 137, "log10_of_the_prefactor_of_exp(−ΔH/RT)_per_s": 17.6}}, "400 °C": {"log10_of_the_rate_per_s": {"ωB97M-V": 7.0, "PBE0-D3(BJ)": 4.3, "r²SCAN-D4": 1.7, "ωB97M(2)": 4.2, "CCSD(T)": 4.7}, "spread_across_methods_in_powers_of_ten": 5.3, "in_ωB97M-V": {"set_by": "the products' parting", "ΔH_kJ_per_mol": 136, "log10_of_the_prefactor_of_exp(−ΔH/RT)_per_s": 17.5}}}, "species": [{"species": "WF5I", "name": "pentafluoroiodotungsten", "formula": "F5IW", "spin": "singlet", "starts_relaxed": {"by the learned potential": 16, "by DFT, until clearly higher": 3}, "in_PBE0-D3(BJ)": {"bonds_to_the_centre": [{"ligand": "F", "count": 4, "distances_Å": {"W–F": 1.836}, "bond_order": 0.82, "relaxed_force_constant_N_per_m": 492, "ligand's_intrinsic_charge_e": -0.41}, {"ligand": "F", "count": 1, "distances_Å": {"W–F": 1.846}, "bond_order": 0.75, "relaxed_force_constant_N_per_m": 460, "ligand's_intrinsic_charge_e": -0.42}, {"ligand": "I", "count": 1, "distances_Å": {"W–I": 2.632}, "bond_order": 1.11, "relaxed_force_constant_N_per_m": 191, "ligand's_intrinsic_charge_e": -0.14}], "angles_degrees": {"F–W–F": [88, 90, 177], "F–W–I": [92, 180]}, "centre's_charge_e": {"intrinsic": 2.21, "Bader": 3.28}, "dipole_moment_D": 1.68, "highest_filled_level_eV": -8.8, "orbital_gap_eV": 4.07, "zero_point_energy_kJ_per_mol": 32.9, "entropy_at_298_K_J_per_mol_K": 398, "strongest_harmonic_infrared_bands_[cm⁻¹,km/mol]": [[247, 95], [286, 28], [662, 137], [702, 471], [743, 140]], "atoms_Å": "W 0.000 0.000 0.000; F -1.227 -1.313 -0.374; F 1.245 -0.875 -1.026; F 1.259 1.254 0.459; F -1.214 0.814 1.110; F 0.558 -1.008 1.442; I -0.796 1.440 -2.055"}}, {"species": "WF5", "name": "tungsten pentafluoride", "formula": "F5W", "spin": "doublet", "⟨S²⟩_in_ωB97M-V": 0.752, "starts_relaxed": {"by the learned potential": 16, "by DFT, until clearly higher": 5}, "in_PBE0-D3(BJ)": {"bonds_to_the_centre": [{"ligand": "F", "count": 2, "distances_Å": {"W–F": 1.826}, "bond_order": 0.88, "relaxed_force_constant_N_per_m": 272, "ligand's_intrinsic_charge_e": -0.42}, {"ligand": "F", "count": 2, "distances_Å": {"W–F": 1.882}, "bond_order": 0.73, "relaxed_force_constant_N_per_m": 450, "ligand's_intrinsic_charge_e": -0.5}, {"ligand": "F", "count": 1, "distances_Å": {"W–F": 1.805}, "bond_order": 0.89, "relaxed_force_constant_N_per_m": 545, "ligand's_intrinsic_charge_e": -0.4}], "angles_degrees": {"F–W–F": [90, 109, 125, 126, 179]}, "centre's_charge_e": {"intrinsic": 2.25, "Bader": 3.08}, "centre's_intrinsic_spin_population": 0.84, "dipole_moment_D": 0.73, "highest_filled_level_eV": -6.92, "orbital_gap_eV": 3.11, "zero_point_energy_kJ_per_mol": 27.9, "entropy_at_298_K_J_per_mol_K": 373, "strongest_harmonic_infrared_bands_[cm⁻¹,km/mol]": [[194, 22], [647, 177], [663, 285], [748, 157], [760, 21]], "atoms_Å": "W 0.000 0.000 0.000; F -0.777 -0.632 -1.526; F -0.736 -1.440 0.963; F 1.660 -0.736 0.181; F 0.746 1.425 -0.978; F -0.762 1.170 1.144"}}, {"species": "I", "name": "iodine atom", "formula": "I", "smiles": "[I]", "spin": "doublet", "⟨S²⟩_in_ωB97M-V": 0.753}], "notes_on_the_results": {"doubts": ["ωB97M-V's reaction energy is 29 kJ/mol below CCSD(T)'s 206 (both electronic), so the main value is unsure."]}, "run_times": ["search over shapes, conformers and spins, with the learned potential OrbMol-v2, 2 runs (6 to 7 atoms): 21 to 25 s each on 4 vCPUs (AMD EPYC, Intel Xeon).", "PBE0-D3(BJ) relaxations and vibrations, in the DFT code (7 atoms): 603 s on 8 vCPUs (AMD EPYC).", "single points in four functionals, with PBE0's charges and bond orders, in the DFT code (7 atoms): 163 s on 8 vCPUs (AMD EPYC).", "PBE0-D3(BJ) relaxations and vibrations, in the DFT code, 2 runs (1 to 6 atoms): 6 to 1,628 s each on 4 vCPUs (AMD EPYC).", "single points in four functionals, with PBE0's charges and bond orders, in the DFT code, 2 runs (1 to 6 atoms): 7 to 118 s each on 4 vCPUs (AMD EPYC).", "PBE0 single points without and with spin–orbit coupling, in the DFT code, 3 runs (1 to 7 atoms): 4 to 35 s each on 4 vCPUs (AMD EPYC).", "CCSD(T) in a triple-zeta basis, and MP2 in a quadruple-zeta one, in the DFT code, 2 runs (6 to 7 atoms): 150 to 285 s each on 16 vCPUs (AMD EPYC).", "CCSD(T) in a triple-zeta basis, and MP2 in a quadruple-zeta one, in the DFT code (1 atoms): 5 s on 4 vCPUs (AMD EPYC).", "PBE0-D3(BJ) single points of the two unrelaxed fragments, in the DFT code (6 atoms): 28 s on 4 vCPUs (AMD EPYC)."]}